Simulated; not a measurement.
{"fragment": "cyclo[CH2CH2CH2CH2CHCH]", "formula": "C6H10", "face": "tetragonal MoSi₂(112)", "about": "Part of a network of reactions for the thermal atomic layer deposition of MoSi2 on itself. The slab was cut from the crystal at rev-vdW-DF2's lattice (a = 3.215, c = 7.867 Å), and is 8.3 Å thick, with its lowest 57% of atoms held and Si outermost. In rev-vdW-DF2 it had the lowest surface energy of 19 endings of 9 low-index faces that aren't polar, each in its smallest cell, at chemical potentials midway between those of the film's equilibria with its two neighbouring solids. In rev-vdW-DF2's tests of this slab with Cl, CO and an adatom, a finer k-mesh than the energies' moved an energy of adsorption by up to 0.02 eV (1.8%), a wider cell (where the site was the same) by 0.03 eV (2.3%), and more held layers by 0.09 eV (7.4%), where the percentages are of those energies' mean size. Its outer atoms shift off their symmetric places, in patterns that lie within 0.02 eV a cell of one another. The film is taken to be this form of the crystal, though it may grow in another, or be amorphous.", "method": "Plane-wave PAW DFT. rev-vdW-DF2 made the structures and vibrations, from starts that learned potentials proposed, and r²SCAN+rVV10, optB88-vdW and RPBE are single points on those structures. optB88-vdW is close kin to rev-vdW-DF2, so their agreement shows little, and RPBE has no dispersion, so it binds large fragments too weakly. A star marks what is adsorbed. Each fragment is alone in its cell on a clean face, where a film that grows is crowded and rough. Energies are electronic, with no zero-point energy unless they say so. The slab is Mo24Si60, with its lowest 48 atoms held, in a cell of 1.24 nm² by 27.5 Å, with a dipole correction. Its k-mesh is 2×2 shifted for structures and 3×3 for energies, which are extrapolated from a Gaussian smearing of 0.2 eV. Each energy had a search for lower electronic states. rev-vdW-DF2's also tested for a magnet, and the other methods have spin only where it found one. Free molecules and solids were relaxed in rev-vdW-DF2 too, in cells and meshes of their own, and each method has one cutoff for them and the slab. Atoms count as bonded within 1.22 times the sum of their covalent radii plus 0.1 Å, and hollows of different stacking aren't told apart. Wavenumbers are with the slab held still, so by the reduced mass the stretch of a bond to one of its atoms is too low, by up to about half where that atom is much the lighter.", "search": "The learned potential PET-MAD relaxed 112 starts, which were made by docking it at random sites. It then tried 96 changes to the lowest. Another learned potential relaxed 144 more starts. DFT relaxed 3 of the proposed structures.", "known_errors": ["Against 9 binding energies of H, O and small molecules on Ru, Rh and Ir, derived from measurements, the mean absolute error was 0.33 eV (29% of the mean size) in rev-vdW-DF2, 0.49 (43%) in r²SCAN+rVV10, 0.33 (29%) in optB88-vdW and 0.29 (25%) in RPBE. In rev-vdW-DF2, all of them were too strong. RPBE's error is mostly that of NH₃ and two alkanes, which it binds too weakly or not at all. In rev-vdW-DF2, 7 differences between them of over 0.2 eV (0.61 on average) were 25% off, and 100% had the right sign. So rev-vdW-DF2 missed our pass mark (0.2 eV and 25%, with differences under 50% off and 85% right in sign). Trends between faces are barely tested. No measured case had a halogen, a precursor or a large ligand, or was on Mo or a compound.", "A random 75 early fragments were searched again, about three times as hard and from another seed. In rev-vdW-DF2 that found a state over 0.1 eV lower (3% of a mean formation energy) in 6 of them, by at most 0.8 eV. The larger ones among them had had about 50 to 65 starts on PET-MAD, where later ones have 112."], "adsorption_energy_eV": {"reaction": "cyclo[CH2CH2CH2CH2CHCH](g) → cyclo[CH2CH2CH2CH2CHCH]*", "rev-vdW-DF2": -1.28, "r²SCAN+rVV10": -1.46, "optB88-vdW": -1.3, "RPBE": -0.27, "range": "1.19 eV, 110% of their mean size (0.18 eV without RPBE)", "signs": "agree"}, "formation_energy_eV": {"reaction": "6 CH4(g) → cyclo[CH2CH2CH2CH2CHCH]* + 7 H2(g)", "rev-vdW-DF2": 3.95, "r²SCAN+rVV10": 4.46, "optB88-vdW": 3.91, "RPBE": 5.76, "range": "1.85 eV, 41% of their mean size (0.55 eV without RPBE)", "signs": "agree"}, "desorption": {"about": "Whole, by detailed balance with an ideal gas, assuming that every collision sticks with no barrier, on 15 sites a nm². It may react sooner. The adsorbate's atoms vibrate harmonically on a rigid slab, with imaginary modes and those under 50 cm⁻¹ raised to that, which understates the entropy of what is loosely bound.", "°C": [200, 300, 400], "rev-vdW-DF2_zero_point_change_on_adsorbing_eV": 0.04, "free_energy_of_adsorption_at_10_Pa_eV": {"rev-vdW-DF2": [0.11, 0.39, 0.66], "r²SCAN+rVV10": [-0.07, 0.21, 0.49], "optB88-vdW": [0.09, 0.37, 0.65]}, "log10_rate_constant_per_s": {"rev-vdW-DF2": [5.1, 7.3, 8.8], "r²SCAN+rVV10": [3.2, 5.8, 7.5], "optB88-vdW": [4.9, 7.1, 8.7], "range": [1.9, 1.5, 1.3]}, "unbound_at_this_structure_or_too_weakly_bound_for_a_rate_in": ["RPBE"]}, "in_rev-vdW-DF2": {"bonded": "C to 1 Si (×2)", "bonds_to_the_slab_Å": {"C1–Si(s)": [1.91], "C3–Si(s)": [1.98]}, "own_bonds_Å": {"C1–C3": 1.54, "C3–C5": 1.53, "C5–C8": 1.54, "C8–C11": 1.53, "C1–C14": 1.53, "C11–C14": 1.54}, "bader_charge_e": -1.14, "bader_charges_e": {"C1": -0.62, "C3": -0.57, "C5": 0.04, "C8": 0.05, "C11": 0.05, "C14": 0.05}, "work_function_eV": {"clean": 4.58, "with_it": 4.21}, "largest_move_of_a_slab_atom_Å": 0.57, "wavenumbers_cm-1": "42 86 105 179 227 244 302 327 442 468 599 669 782 822 854 867 907 947 1012 1014 1027 1055 1065 1088 1157 1164 1233 1237 1250 1284 1296 1303 1319 1328 1418 1425 1431 1441 2887 2894 2901 2905 2909 2917 2934 2952 2961 2965", "poses_and_their_eV_above_it_on_the_structures_mesh": [["C to 1 Si (×2)", 0.0], ["C to 1 Si (×2)", 0.03], ["C to 1 Si (×2)", 0.14]], "structure_Å": "C1 0.00 0.00 1.77; H2 -0.48 -0.96 2.04; C3 -1.11 1.00 1.40; H4 -0.64 1.99 1.24; C5 -2.10 1.13 2.56; H6 -2.91 1.84 2.31; H7 -2.58 0.15 2.76; C8 -1.35 1.62 3.81; H9 -0.99 2.65 3.61; H10 -2.04 1.69 4.66; C11 -0.15 0.73 4.16; H12 -0.53 -0.26 4.49; H13 0.40 1.16 5.02; C14 0.79 0.52 2.97; H15 1.60 -0.18 3.24; H16 1.28 1.48 2.70; Si(s) 0.86 -0.35 0.10; Si(s) -1.95 0.51 -0.33"}, "run_times": ["a search for a fragment's poses with the learned potential PET-MAD (100 atoms): 791 s on 16 vCPUs (AMD EPYC).", "relaxations with a learned potential, and not DFT (100 atoms): 36 s on one shared H100.", "rev-vdW-DF2 relaxation of a slab, 4 runs (84 to 100 atoms): 23 to 164 s each on 16 vCPUs (AMD EPYC).", "rev-vdW-DF2 single point on a slab, with a search for lower electronic states, 3 runs (84 to 100 atoms): 18 to 345 s each on 16 vCPUs (AMD EPYC).", "r²SCAN+rVV10 single point on a slab, with a search for lower electronic states, 2 runs (84 to 100 atoms): 123 to 153 s each on 16 vCPUs (AMD EPYC).", "optB88-vdW single point on a slab, with a search for lower electronic states, 2 runs (84 to 100 atoms): 34 to 82 s each on 16 vCPUs (AMD EPYC).", "RPBE single point on a slab, with a search for lower electronic states, 2 runs (84 to 100 atoms): 23 to 53 s each on 16 vCPUs (AMD EPYC).", "rev-vdW-DF2 force constants of an adsorbate by finite differences in the DFT code, 3 runs (100 atoms): 580 to 733 s each on 16 vCPUs (AMD EPYC)."]}